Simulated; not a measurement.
{"material": "amorphous Al₀.₆Mg₀.₄O₁.₃ on Si", "family": "amorphous insulators on silicon, germanium and other cubic channels", "design": {"channel": "Si", "host": "Al", "guest": "Mg", "share": 0.4, "nitrogen": 0}, "what": "one cell of amorphous Al₀.₆Mg₀.₄O₁.₃", "formula": "Al34Mg23O74", "method": "Quenched from the melt with the learned potential PET-MAD, which also gave the vibrations, and relaxed with its cell in r²SCAN (our DFT code). The gap with vibrations is from one snapshot, so its difference from the gap at rest is noisy. A gap is at Γ. It passes over one filled level for every 20 anions, and up to as many empty ones that are spread over fewer than ten atoms. The optical permittivity is from r²SCAN in VASP.", "check_against_measurements": {"summary": "This method failed its check, against internal photoemission from one group on 12 channels and photoemission from seven groups on silicon. Between channels, a change in the insulator's conduction edge over the channel's valence edge was 0.68 eV off (root mean square), where 0.5 was allowed and predicting no change gives 0.70. A change of insulator was 0.69 eV off for electrons, against 0.64, and 0.87 for holes, against 0.92. Without silica, both were about twice as far off as predicting no change. Against internal photoemission, the conduction edges of insulators other than silica lay 0.5 eV too low on silicon, on average, and 0.5 eV too high on germanium. Barriers for holes were 0.7 eV too high on average, and Al₂O₃'s and HfO₂'s on silicon 0.9 to 2.3 eV too high. Nine of the alloy channels weren't compared, SiGe among them. The channel's gap, which the barrier for electrons subtracts, is unchecked, as are the density, the permittivity and the bonds.", "properties": {}}, "caveats": ["By our own rule, a cell is partly crystallised if its cations' strongest Bragg peak is over half a perfect crystal's. Glassy ones have 0.15 to 0.4 of it, and some lie between.", "The hybrid's gaps of these glasses can miss those of real films by about 2 eV either way. Silica's is 9.9 eV against a measured 8.9 (Afanas'ev and Stesmans, 2000)."], "quench_ps": 15.0, "partly_crystallised": false, "density_g_cm3": 2.924, "optical_permittivity_zz": 2.711, "gap_ev": {"r2scan": 4.192, "hse06": 5.218, "dielectric_dependent_pbe0": 7.123, "dielectric_dependent_pbe0_with_vibrations": 6.812}, "cations": {"Al": {"anions_around": 4.265, "median_bond_angstrom": 1.781}, "Mg": {"anions_around": 4.652, "median_bond_angstrom": 2.03}}, "largest_force_left_ev_angstrom": 0.026, "structure_from_learned_potential": {"lattice_angstrom": [[11.48, 0.0, 0.0], [0.0, 11.48, 0.0], [0.0, 0.0, 11.48]], "sites_fractional": [["O", 0.8769, 0.9819, 0.0335], ["Mg", 0.9415, 0.8815, 0.4684], ["O", 0.8166, 0.2952, 0.8792], ["O", 0.2137, 0.5607, 0.8187], ["Mg", 0.1933, 0.2514, 0.991], ["O", 0.4085, 0.1269, 0.7306], ["Al", 0.1714, 0.5194, 0.5123], ["O", 0.1694, 0.229, 0.1623], ["Al", 0.1736, 0.9633, 0.0324], ["O", 0.21, 0.2394, 0.5911], ["O", 0.0873, 0.7221, 0.7005], ["Mg", 0.8321, 0.5656, 0.8369], ["O", 0.5119, 0.7297, 0.8727], ["O", 0.5544, 0.2287, 0.2634], ["Al", 0.7479, 0.6488, 0.4169], ["Mg", 0.9194, 0.7574, 0.7072], ["O", 0.755, 0.0482, 0.2443], ["O", 0.9492, 0.1846, 0.2486], ["O", 0.8315, 0.5104, 0.0765], ["Al", 0.9622, 0.3251, 0.8664], ["O", 0.4404, 0.207, 0.969], ["Al", 0.6347, 0.9607, 0.2634], ["O", 0.1685, 0.1098, 0.3885], ["Mg", 0.7696, 0.1447, 0.8067], ["O", 0.9312, 0.0561, 0.7888], ["O", 0.3365, 0.6689, 0.0216], ["Mg", 0.7092, 0.0246, 0.0382], ["Mg", 0.6499, 0.4396, 0.4065], ["Al", 0.0772, 0.095, 0.8079], ["O", 0.0021, 0.4346, 0.2156], ["O", 0.1167, 0.8567, 0.4747], ["Al", 0.9444, 0.1863, 0.4059], ["O", 0.7851, 0.773, 0.4899], ["Al", 0.0242, 0.7256, 0.003], ["Al", 0.4963, 0.308, 0.5347], ["Mg", 0.353, 0.5332, 0.7146], ["O", 0.8024, 0.247, 0.4178], ["O", 0.6753, 0.7909, 0.7318], ["Al", 0.06, 0.3085, 0.6194], ["Al", 0.2426, 0.555, 0.9681], ["O", 0.6406, 0.3472, 0.5786], ["Mg", 0.1142, 0.8466, 0.2997], ["Al", 0.2018, 0.2625, 0.4307], ["Al", 0.4825, 0.0031, 0.5117], ["O", 0.6044, 0.4109, 0.0133], ["Mg", 0.9192, 0.0201, 0.1932], ["O", 0.9399, 0.8767, 0.2972], ["O", 0.1024, 0.8476, 0.9632], ["O", 0.5183, 0.9984, 0.359], ["Al", 0.6069, 0.8821, 0.8548], ["O", 0.6684, 0.5505, 0.8142], ["O", 0.3879, 0.5784, 0.2677], ["O", 0.7936, 0.5137, 0.4714], ["O", 0.2692, 0.2916, 0.838], ["Al", 0.7149, 0.8572, 0.5974], ["O", 0.9044, 0.3605, 0.6138], ["Al", 0.3794, 0.8091, 0.9113], ["Mg", 0.3672, 0.4143, 0.3059], ["Al", 0.8433, 0.8435, 0.9814], ["Mg", 0.1392, 0.8468, 0.7987], ["Al", 0.449, 0.149, 0.3356], ["Al", 0.8385, 0.7811, 0.2325], ["Al", 0.3194, 0.686, 0.1845], ["O", 0.9627, 0.0632, 0.503], ["O", 0.0465, 0.2873, 0.4611], ["Mg", 0.2245, 0.7715, 0.5862], ["Al", 0.6805, 0.4895, 0.1146], ["O", 0.1391, 0.9835, 0.1817], ["O", 0.4155, 0.8036, 0.2161], ["O", 0.0343, 0.5639, 0.456], ["O", 0.0473, 0.2455, 0.7648], ["Mg", 0.551, 0.6957, 0.2474], ["Al", 0.0299, 0.2838, 0.1668], ["O", 0.9121, 0.591, 0.6818], ["O", 0.3447, 0.9448, 0.5551], ["O", 0.602, 0.6199, 0.3936], ["Mg", 0.5249, 0.5782, 0.9667], ["Al", 0.6789, 0.2966, 0.9504], ["Al", 0.5874, 0.6639, 0.7514], ["Mg", 0.9911, 0.4789, 0.0334], ["O", 0.6965, 0.8482, 0.9721], ["O", 0.6026, 0.6151, 0.1131], ["O", 0.4634, 0.9449, 0.8588], ["O", 0.9824, 0.4786, 0.8577], ["Mg", 0.7266, 0.2197, 0.2523], ["O", 0.6035, 0.2561, 0.8205], ["O", 0.8626, 0.9006, 0.6334], ["Al", 0.5117, 0.1228, 0.8467], ["O", 0.9078, 0.7578, 0.0975], ["Al", 0.9209, 0.5069, 0.5528], ["O", 0.4116, 0.3606, 0.6516], ["O", 0.6509, 0.0393, 0.8622], ["Mg", 0.1107, 0.5487, 0.2971], ["O", 0.5039, 0.5971, 0.6461], ["O", 0.2856, 0.6114, 0.5532], ["O", 0.4819, 0.4173, 0.4301], ["Mg", 0.176, 0.0116, 0.5288], ["O", 0.4713, 0.1618, 0.4946], ["Al", 0.3851, 0.3498, 0.9254], ["O", 0.2836, 0.4157, 0.0259], ["O", 0.7281, 0.4179, 0.2486], ["Al", 0.414, 0.9392, 0.1488], ["O", 0.1747, 0.6985, 0.2388], ["O", 0.8437, 0.6382, 0.2907], ["Al", 0.0734, 0.567, 0.7497], ["Mg", 0.5229, 0.1701, 0.1104], ["O", 0.6033, 0.9495, 0.5784], ["O", 0.1466, 0.0871, 0.9447], ["O", 0.1108, 0.4565, 0.6398], ["O", 0.2139, 0.4293, 0.3957], ["O", 0.3203, 0.9093, 0.0278], ["O", 0.6892, 0.1948, 0.0622], ["O", 0.7827, 0.1499, 0.6412], ["O", 0.1025, 0.6001, 0.026], ["Al", 0.7774, 0.2803, 0.5654], ["Al", 0.3195, 0.2478, 0.7025], ["O", 0.4426, 0.4726, 0.8555], ["Al", 0.8939, 0.0488, 0.6399], ["Al", 0.8601, 0.4973, 0.2324], ["O", 0.0216, 0.3101, 0.0116], ["Al", 0.2167, 0.1097, 0.2444], ["O", 0.2979, 0.8108, 0.7808], ["O", 0.1562, 0.0023, 0.713], ["O", 0.327, 0.249, 0.3383], ["Mg", 0.5727, 0.4152, 0.7401], ["O", 0.3628, 0.0719, 0.2115], ["O", 0.5571, 0.9915, 0.1258], ["Mg", 0.3445, 0.9691, 0.7268], ["O", 0.9125, 0.736, 0.8826], ["Mg", 0.4529, 0.5846, 0.4784], ["O", 0.6899, 0.8164, 0.2571]]}, "structure_after_r2scan": {"lattice_angstrom": [[11.446, 0.239, 0.17], [0.239, 11.273, 0.11], [0.17, 0.11, 11.717]], "sites_fractional": [["O", 0.8686, 0.9714, 0.0506], ["Mg", 0.9436, 0.8767, 0.469], ["O", 0.8158, 0.3132, 0.864], ["O", 0.2063, 0.5648, 0.8219], ["Mg", 0.1953, 0.2521, 0.9904], ["O", 0.4095, 0.1238, 0.7265], ["Al", 0.1704, 0.5297, 0.5123], ["O", 0.1714, 0.2348, 0.1578], ["Al", 0.1864, 0.9684, 0.0375], ["O", 0.21, 0.2372, 0.5906], ["O", 0.0859, 0.7239, 0.6939], ["Mg", 0.8271, 0.4762, 0.7661], ["O", 0.5206, 0.7219, 0.8747], ["O", 0.5534, 0.2314, 0.2572], ["Al", 0.7402, 0.6638, 0.4115], ["Mg", 0.9118, 0.7595, 0.7259], ["O", 0.752, 0.0553, 0.2655], ["O", 0.952, 0.1868, 0.2518], ["O", 0.8215, 0.4967, 0.0869], ["Al", 0.9671, 0.3202, 0.8736], ["O", 0.4416, 0.1977, 0.9645], ["Al", 0.6381, 0.9619, 0.2658], ["O", 0.1457, 0.1274, 0.3835], ["Mg", 0.7662, 0.1474, 0.8098], ["O", 0.9297, 0.0518, 0.7957], ["O", 0.3379, 0.6634, 0.0182], ["Mg", 0.7035, 0.0133, 0.0209], ["Mg", 0.6473, 0.4532, 0.4181], ["Al", 0.0763, 0.0879, 0.8115], ["O", 0.9993, 0.4347, 0.2218], ["O", 0.1201, 0.8623, 0.4664], ["Al", 0.9687, 0.1846, 0.4084], ["O", 0.7833, 0.7847, 0.4828], ["Al", 0.0441, 0.7297, 0.0198], ["Al", 0.4956, 0.3078, 0.533], ["Mg", 0.3471, 0.5481, 0.7192], ["O", 0.8193, 0.2466, 0.4265], ["O", 0.6815, 0.7792, 0.7277], ["Al", 0.0591, 0.314, 0.6252], ["Al", 0.2429, 0.5499, 0.9662], ["O", 0.6395, 0.3466, 0.5717], ["Mg", 0.1196, 0.8519, 0.2968], ["Al", 0.1985, 0.2731, 0.4343], ["Al", 0.4788, 0.0039, 0.5116], ["O", 0.5946, 0.4051, 0.0229], ["Mg", 0.9084, 0.0263, 0.199], ["O", 0.9431, 0.8752, 0.2961], ["O", 0.1306, 0.8435, 0.9812], ["O", 0.518, 0.9944, 0.3613], ["Al", 0.6133, 0.8714, 0.8477], ["O", 0.6705, 0.5244, 0.7945], ["O", 0.3875, 0.5736, 0.2562], ["O", 0.7863, 0.5278, 0.4785], ["O", 0.2688, 0.2914, 0.8352], ["Al", 0.7152, 0.8589, 0.5985], ["O", 0.8953, 0.375, 0.6242], ["Al", 0.3849, 0.8102, 0.9101], ["Mg", 0.3713, 0.414, 0.3093], ["Al", 0.8522, 0.8364, 0.9856], ["Mg", 0.1341, 0.8299, 0.8111], ["Al", 0.4501, 0.148, 0.3312], ["Al", 0.8463, 0.7802, 0.2323], ["Al", 0.3176, 0.6848, 0.1772], ["O", 0.9763, 0.0643, 0.5171], ["O", 0.0427, 0.3024, 0.4725], ["Mg", 0.2163, 0.7802, 0.5842], ["Al", 0.6716, 0.4813, 0.1217], ["O", 0.1514, 0.989, 0.1845], ["O", 0.4088, 0.8033, 0.2128], ["O", 0.0338, 0.5781, 0.4555], ["O", 0.0469, 0.2421, 0.7656], ["Mg", 0.5438, 0.6936, 0.2477], ["Al", 0.0285, 0.288, 0.1663], ["O", 0.9111, 0.5976, 0.6769], ["O", 0.339, 0.9498, 0.5537], ["O", 0.5939, 0.6315, 0.398], ["Mg", 0.509, 0.5741, 0.9784], ["Al", 0.6744, 0.3057, 0.9378], ["Al", 0.5923, 0.6525, 0.752], ["Mg", 0.9737, 0.4908, 0.0197], ["O", 0.7073, 0.8394, 0.9596], ["O", 0.5945, 0.6127, 0.1149], ["O", 0.468, 0.9396, 0.8497], ["O", 0.9814, 0.4748, 0.8491], ["Mg", 0.7268, 0.2244, 0.2848], ["O", 0.601, 0.2576, 0.8154], ["O", 0.8604, 0.8995, 0.6348], ["Al", 0.5111, 0.1144, 0.8404], ["O", 0.9123, 0.7433, 0.0994], ["Al", 0.919, 0.522, 0.5461], ["O", 0.409, 0.361, 0.6496], ["O", 0.6529, 0.0301, 0.8493], ["Mg", 0.1039, 0.551, 0.2951], ["O", 0.501, 0.5986, 0.6504], ["O", 0.2838, 0.6175, 0.553], ["O", 0.4796, 0.4229, 0.4327], ["Mg", 0.1655, 0.0195, 0.5283], ["O", 0.4722, 0.1642, 0.4881], ["Al", 0.3852, 0.3433, 0.9182], ["O", 0.2864, 0.4082, 0.0215], ["O", 0.72, 0.417, 0.2616], ["Al", 0.4198, 0.9421, 0.1479], ["O", 0.1696, 0.7003, 0.2277], ["O", 0.8434, 0.6351, 0.2929], ["Al", 0.0703, 0.5697, 0.7485], ["Mg", 0.5363, 0.1804, 0.1026], ["O", 0.5949, 0.9483, 0.5854], ["O", 0.1444, 0.0883, 0.9452], ["O", 0.1128, 0.4608, 0.6386], ["O", 0.2143, 0.4361, 0.3988], ["O", 0.3366, 0.9179, 0.0257], ["O", 0.6943, 0.1847, 0.0292], ["O", 0.7874, 0.1537, 0.6477], ["O", 0.1037, 0.5882, 0.0308], ["Al", 0.7824, 0.2824, 0.5666], ["Al", 0.3167, 0.2479, 0.7001], ["O", 0.4385, 0.4737, 0.8546], ["Al", 0.8986, 0.046, 0.6481], ["Al", 0.8537, 0.4927, 0.2345], ["O", 0.0156, 0.3125, 0.0145], ["Al", 0.2179, 0.1183, 0.2466], ["O", 0.2999, 0.8049, 0.7878], ["O", 0.1542, 0.9933, 0.7168], ["O", 0.3216, 0.2463, 0.34], ["Mg", 0.5598, 0.4127, 0.7299], ["O", 0.3652, 0.0725, 0.2167], ["O", 0.5649, 0.9914, 0.1294], ["Mg", 0.342, 0.9644, 0.724], ["O", 0.9534, 0.7633, 0.8887], ["Mg", 0.4499, 0.5907, 0.4892], ["O", 0.6946, 0.8135, 0.2576]]}, "run_times": ["r²SCAN and HSE06 on the channel's crystal in our DFT code (8 atoms): 26 s on 16 vCPUs (Intel Xeon).", "melt, quench and vibrations of the glass with PET-MAD, 6 runs (131 atoms): 1,795 to 3,274 s each on 4 vCPUs (AMD EPYC, Intel Xeon).", "r²SCAN relaxation of the glass in our DFT code, 6 runs (131 atoms): 74 to 202 s each on 16 vCPUs (AMD EPYC, Intel Xeon).", "levels of the glass in our DFT code, once with HSE06 and twice with dielectric-dependent PBE0, 6 runs (131 atoms): 227 to 406 s each on 16 vCPUs (AMD EPYC).", "melt and quench of the insulator on the channel with PET-MAD, 10 runs (242 atoms): 695 to 1,437 s each on 16 vCPUs (AMD EPYC, Intel Xeon).", "r²SCAN relaxation of the stack in our DFT code, 10 runs (242 atoms): 74 to 176 s each on 16 vCPUs (AMD EPYC)."]}